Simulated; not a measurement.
{"formula": "Y4NiB14", "space_group": "P4/mnc", "property": "optical response and colour of a metal", "method": {"name": "r²SCAN", "program": "dft", "known_error": "In our tests on 21 metals, its reflectance near 633 nm missed the measured one by 4 percentage points in the median, but by 19 to 28 in copper, TiN and AuAl₂, and in an earlier test by 38 in VN."}, "notes": ["The spectrum is that of independent particles, without local fields or spin–orbit coupling. The free electrons' damping isn't calculated, but taken as 0.1 eV. The transitions between bands are smeared by 0.1 eV, and their lifetimes, which would smooth peaks and dips, are left out.", "A reflectance is a flat surface's at normal incidence, and the colour is that of its mirror reflection in daylight. They and ε are means over polarisations. The film is free-standing and has that mean ε, and the sunlight is AM1.5G. The sphere is far smaller than the wavelength, and a value for a range is a mean over photon energy.", "The lowest plasmon is taken as the first energy at which ε₁ rises through zero with an ε₂ under 2, or under 5 if that zero is sharp. The strongest peak of energy loss can lie far higher. Over 8 eV ε₁ often grazes zero, so the plasmon can be many eV wide, and another zero could have counted. Its energy hasn't been tested against measurement."], "structure": {"cell": {"a": 7.228, "c": 7.492}, "sites": [["Y", "8h", 0.1937, 0.3311, 0], ["Ni", "2a", 0, 0, 0], ["B", "4e", 0, 0, 0.3886], ["B", "8g", 0.0895, 0.5895, 0.25], ["B", "16i", 0.039, 0.8261, 0.2316]], "relaxed_in": "r²SCAN", "starting_structure": "a guess, made by putting other elements into another crystal's structure, and relaxing or resizing it with learned potentials"}, "values": {"unscreened_plasma_energy_of_free_electrons_eV": 2.42, "least_unscreened_plasma_energy_over_polarisations_eV": 2.18, "polarisation_of_plasmon_and_onset": "along c", "lowest_plasmon_eV": 18.88, "interband_onset_eV": null, "reflectance_percent": {"450 nm": 35, "550 nm": 46, "633 nm": 47, "650 nm": 47}, "permittivity_at_633_nm": {"ε1": 0.16, "ε2": 13}, "interband_ε2": {"0.5 eV": 83, "0.75 eV": 38, "1 eV": 21, "1.25 eV": 18, "1.5 eV": 16, "2 eV": 12, "3 eV": 8.2, "5 eV": 7.7}, "colour_CIELAB": {"L*": 72, "a*": -1, "b*": 11, "C*": 11}, "sunlight_absorbed_by_an_opaque_piece_percent": 50, "daylight_through_a_10_nm_film_percent": 40, "width_of_hyperbolic_range_eV": 0.0, "absorption_of_a_small_sphere_in_water_um2_per_um3": {"400 to 700 nm": 20, "700 to 1350 nm": 7.8}, "mean_interband_ε2_from_800_to_2500_nm": 30}, "ground_state": {"method": "r²SCAN", "program": "dft", "energy_above_hull_meV_per_atom": 0, "magnetic_order": "none"}, "notes_on_the_results": {"notes": ["The free electrons' plasma energy is 2.42 eV (2.2 across c and 2.8 along c). The plasmon is given for light polarised along c, where the crystal conducts best. That polarisation's ε₁ first rises through zero at 2.75 eV, but with an ε₂ of 6.5 that is too damped to count as a plasmon. The lowest zero that is sharp, or has little loss, is the plasmon at 18.88 eV.", "For light polarised along c, the ε₂ of the transitions between bands is already over 1 at 0.3 eV, the lowest energy that is looked at, so no onset is given. A clear window, in which it stays under 1 just above the plasmon, is looked for only where the plasmon lies under 5 eV.", "At 633 nm, by axis, ε is 3.4 + 12i across c and −6.3 + 15i along c. Depending on the polarisation, it reflects 40% across c and 59% along c, a contrast of 18 points by the unrounded values.", "The absorption of a small sphere of it in water has no strong, clear peak between 0.5 and 5 eV, but rises to 42 μm² per μm³ by 5 eV. The sphere's plasmon needs ε₁ near −3.5 and a small ε₂.", "From 1.23 eV to 2.74 eV, ε₁ is negative for one polarisation and positive for another, and that is the widest of several such stretches. But to count as hyperbolic it has to be larger in size than ε₂ in both, and no such range is 0.05 eV wide. Within that stretch it comes nearest at 2.46 eV, where ε is 4.5 + 8.7i across c and −3.3 + 6.2i along c."]}, "run_times": {"this_property": ["r²SCAN single point with independent-particle optics (38 atoms, 150 k-points, 75-point k-mesh for the optics, 286 bands, k·p interpolation between the k-points): 60 s on 16 vCPUs (AMD EPYC)."]}}